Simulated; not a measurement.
{"formula": "YMg5", "space_group": "P4/mmm", "property": "magnetic ground state among collinear orders", "method": {"name": "r²SCAN", "program": "dft", "known_error": "On metals with no moment on V to Ni or in an f shell in our tests, it told rightly whether a magnet has a net moment or is an antiferromagnet in 4 of 7, gave moments to 7 of 18 that have no magnetic order, and made weak magnets' moments several times too large. Its competing phases and elements may have used any of our builds. Put on one zero, their energies agreed within 0.13 meV per atom in nine of ten, but about one magnetic run in fifty ended in another state."}, "notes": ["The moments are spins alone, and a site's is that within a sphere whose radius is about 0.4 of its atom's shortest bond."], "caution": "Some of these results are doubtful; see the notes after them.", "structure": {"cell": {"a": 3.528, "c": 11.647}, "sites": [["Y", "1a", 0, 0, 0], ["Mg", "1d", 0.5, 0.5, 0.5], ["Mg", "2g", 0, 0, 0.3417], ["Mg", "2h", 0.5, 0.5, 0.1887]], "relaxed_in": "r²SCAN", "starting_structure": "a calculated one from the Alexandria database"}, "values": {"magnetic_order": "antiferromagnetic", "kind_of_order_is_decided_in_this_method": false, "net_moment_μB_per_formula_unit": 0.0, "site_moments_μB": {"Y": [0.26, -0.26]}, "list_of_orders": [{"order": "parallel spins", "energy_meV_per_magnetic_atom": 0}, {"order": "the ground state's order (spins opposed in all of the Y–Y pairs at 11.59 Å)", "energy_meV_per_magnetic_atom": 2.1}, {"order": "no moments", "energy_meV_per_magnetic_atom": 23}]}, "ground_state": {"method": "r²SCAN", "program": "dft", "energy_above_hull_meV_per_atom": 25}, "notes_on_the_results": {"notes": ["By their coarse meshes of k-points, the list's energies can be several meV off.", "The magnetic order is undecided, since the lowest states are too close to rank with confidence. One of them has a net moment of 0.5 μB per formula unit, and the values are for another. Spins are parallel out to 11.15 Å, and opposed in all of the Y–Y pairs at 11.65 Å and in all at 12.17 Å. The spins form alternating (001) layers, 11.6 Å apart. DFT often gives a metal weak moments that the real one lacks, so this one's may not be real.", "This is the lowest state found from eight collinear starts. The list's distances and energies, per Y, are from rougher runs with fewer k-points, on the structure relaxed from parallel spins. With the two compared states relaxed and with the full k-points, this state lies 3.1 meV per Y below parallel spins."]}}